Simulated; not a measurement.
{"formula": "Ta3Se4S2", "space_group": "P3m1", "property": "orbital make-up of the electronic states", "method": {"name": "r²SCAN+rVV10, with Löwdin's projections of the states", "program": "our DFT code", "known_error": "In our tests on 61 crystals, our DFT code and VASP agreed within 0.05 eV on a centre and 1 point on a share nine times in ten, but another choice of orbitals often changes a share by 10 to 60% of itself, and typically moves a centre by 0.1 eV, or by 0.3 for an early metal's d and 0.7 for a metal's p."}, "notes": ["Our DFT code projects the states on free atoms' orbitals, made orthogonal by Löwdin's method, and our own script averages over energy, so counts and shares are approximate.", "A shell's centre is the mean energy of the middle 80% of its filled states, over all its element's atoms, and its marks are the means around their 10% and 90% points. Its count includes its share of the bonds, so a formally empty shell has one too.", "Energies are from the Fermi level, and states are counted down to −17 eV. A shell may have gaps between its marks, so its centre is a mean and needn't be a level. Weight in a distant band can pull a mark far out, and the centre too.", "Densities of states are of both spins, and are converged to about 5%, except beside narrow peaks and in dips. Those at the Fermi level are averaged over about 0.1 eV, so beside a steep edge they take in its tail.", "The rest of the states lies in shells that aren't named, such as most elements' outer s, or in no orbital, as between the atoms. Most metals' empty p shells aren't projected on, so their neighbours' counts and shares take in part of that weight.", "These states are calculated without spin–orbit coupling, which would split Se 4p and Ta 5d.", "The remaining notes are on the crystal's structure and ground state.", "The magnetic orders were compared without spin–orbit coupling, which is strong on Ta, and can change which is lowest.", "r²SCAN+rVV10 can give a metal moments that are too large, or that the real one lacks, and can choose the wrong order."], "caution": "The crystal's structure or ground state is in some doubt; see the notes after the results.", "structure": {"cell": {"a": 3.409, "c": 19.702}, "sites": [["Ta", "1a", 0, 0, 0], ["Ta", "1a", 0, 0, 0.3467], ["Ta", "1b", "1/3", "2/3", 0.6676], ["Se", "1a", 0, 0, 0.5823], ["Se", "1a", 0, 0, 0.753], ["Se", "1b", "1/3", "2/3", 0.0853], ["Se", "1b", "1/3", "2/3", 0.9146], ["S", "1b", "1/3", "2/3", 0.269], ["S", "1b", "1/3", "2/3", 0.4245]], "relaxed_in": "r²SCAN+rVV10", "starting_structure": "a calculated one from the Alexandria database"}, "values": {"filled_shells": {"Ta 5d": {"electrons_per_atom": 3.8, "centre_eV": null, "lower_mark_eV": null, "upper_mark_eV": -0.5}, "Se 4p": {"electrons_per_atom": 4.3, "centre_eV": -3.12, "lower_mark_eV": -5.3, "upper_mark_eV": -1.3}, "S 3p": {"electrons_per_atom": 4.4, "centre_eV": -3.43, "lower_mark_eV": -5.5, "upper_mark_eV": -1.5}}, "states_at_the_fermi_level_per_eV_per_atom": 0.45, "mean_states_per_eV_per_atom_in_ranges_from_the_fermi_level": {"−1.5 to 0 eV": 0.45, "−0.3 to 0 eV": 0.31, "0 to 0.3 eV": 0.5, "0 to 1.5 eV": 0.22}, "shares_at_the_fermi_level_percent": {"Ta 5d": 73, "Se 4p": 13, "S 3p": 8, "the rest": 6}, "states_at_the_fermi_level_per_eV_per_atom_of_its_element": {"Ta 5d": 0.99, "Se 4p": 0.13, "S 3p": 0.15}}, "ground_state": {"method": "r²SCAN+rVV10", "program": "our DFT code", "energy_above_hull_meV_per_atom": 21, "magnetic_order": "ferromagnetic", "kind_of_order_is_decided_in_this_method": false}, "notes_on_the_results": {"notes": ["Part of Ta 5d lies far down, among the s bands, which pull its lower mark down to −9.1 eV, and can pull its centre too, which comes out at −3.17 eV, so neither is given as a value.", "Within 1.5 eV of the Fermi level the density of states, per eV and atom and averaged over about 0.1 eV, is highest (0.99) at the lower end of that range. Within 1.5 eV of the Fermi level it is lowest (0.014) at the upper end of that range.", "The remaining notes are on the crystal's structure and ground state.", "The magnetic order is undecided, since the lowest states are too close to rank with confidence."]}, "run_times": {"this_property": ["Our DFT code, r²SCAN+rVV10 single point with density of states (9 atoms, 432 k-points, 1,936-point k-mesh for the density of states, spin-polarised): 4.3 min on 16 vCPUs (AMD EPYC)."]}}